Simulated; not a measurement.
{"formula": "CsHoCdTe3", "space_group": "Cmcm", "property": "lattice thermal conductivity", "of": {"temperature_K": 600}, "method": {"name": "the phonons' Boltzmann equation with three-phonon, four-phonon and isotope scattering, and wave-like tunnelling between branches, on forces from r²SCAN+rVV10", "program": "Our DFT code, phono3py 4.13 and FourPhonon 1.3, with our own scripts for the force constants", "known_error": "In our tests near 300 K, some in PBEsol, crystals that were too anharmonic for this method or had imaginary modes came out at 0.3 to 4 times the measured value."}, "notes": ["An element's sites are numbered in the order in which the structure lists them.", "Wavevectors q are in the reciprocal axes of the conventional cell. After ≡ comes the shortest equivalent one.", "Our tests of these vibrations against measurement had no crystal with a partly filled 4f shell in the core.", "The values leave out spin–orbit coupling.", "The remaining notes are on the crystal's structure and ground state.", "Ho is calculated as trivalent, with its 4f electrons held in the core, so their moment and levels are left out. Its PAW file is pslibrary's, regenerated with an added f projector that was set by agreement with VASP.", "The gap in r²SCAN+rVV10 is typically 20 to 30% too narrow, by our tests.", "With spin–orbit coupling a gap in r²SCAN+rVV10 is usually too narrow, so it needn't be nearer the real one than the gap without.", "The ground state's values with spin–orbit coupling are our DFT code's without it, plus the changes that VASP finds in r²SCAN, since our DFT code can't add it with our PAW files that hold 4f electrons in the core."], "caution": "Some of these results are doubtful; see the notes after them.", "structure": {"cell": {"a": 4.476, "b": 16.729, "c": 11.731}, "sites": [["Cs", "4c", 0, 0.2512, 0.25], ["Ho", "4a", 0, 0, 0], ["Cd", "4c", 0, 0.5414, 0.25], ["Te", "4c", 0, 0.936, 0.25], ["Te", "8f", 0, 0.3758, 0.5442]], "relaxed_in": "r²SCAN+rVV10", "starting_structure": "a measured one from the Crystallography Open Database"}, "values": {"conductivity_W_per_m_K": null}, "ground_state": {"method": "r²SCAN+rVV10", "program": "our DFT code", "energy_above_hull_meV_per_atom": 0, "magnetic_order_without_4f_moments": "none"}, "notes_on_the_results": {"notes": ["The conductivity isn't settled, since in displacements as large as thermal motion's at 600 K the cubic forces are 31.2% of the harmonic ones, and we trust force constants of the lattice at rest only up to 30%. Its phonons' widths are on average 5.0% of their frequencies. The fitted force constants give no imaginary phonon.", "The solution itself came to 0.54 W/(m K), as a mean over directions. That and the figures below may be far off, and count as no values. In our tests, crystals that were too anharmonic mostly came out at 0.4 to 0.9 times their measured conductivities, but CuI at 4 times. The force constants were fitted to the forces in 118 randomly displaced supercells, with Born charges found by perturbation theory in our DFT code with r²SCAN.", "By direction, the solution came to 0.78 W/(m K) along a, 0.25 along b and 0.59 along c.", "The heat capacity is 1.13 MJ/(m³ K). In displacements as large as classical thermal motion's, the cubic forces are 31% of the harmonic ones. The strongest bonds set that figure, which says little of a loosely held atom. Over all the modes, most of which carry little heat, the phonons' widths are on average 5.0% of their frequencies. Four-phonon collisions make 22% of the scattering of those that carry the heat.", "Half of the heat is carried by phonons below 29 cm⁻¹, and nine tenths below 78, in a spectrum that reaches 175. Half is carried by free paths of over 7.4 nm, in modes that hold 2.2% of the heat capacity. Half is carried by phonons that are faster than 1.3 km/s, and half by those that live longer than 5.4 ps. These medians follow whichever modes still carry the heat, so more scattering can raise them. Those figures are of the mean over directions. In the worst one, half of the heat is carried by modes that hold 0.62% of the heat capacity, and the carriers' velocities have a median component that way of 0.72 km/s, and their lifetimes a median of 7.2 ps. In the best, those are 1.5%, 1.1 km/s and 5.4 ps.", "By frequency, in steps of 20 cm⁻¹ from zero, the shares of the heat are 28, 41, 16, 7, 2 and 3%, with 4% above 120. By branch, counted from the lowest at each wavevector, the first 6 carry 17, 19, 22, 8, 7 and 2%, and the other 30 together 25%.", "These are the 8 modes with the largest shares of the heat on this mesh of 750 wavevectors, each with its number of equivalent wavevectors, its frequency, speed and lifetime, and their joint share: branch 3 at q = (1/15, 0, 0), ×2, 14 cm⁻¹, 2.8 km/s, 44 ps, 3.8%; branch 3 at q = (1/15, 1/5, 1/5), ×8, 23 cm⁻¹, 2.6 km/s, 6.9 ps, 1.6%; branch 3 at q = (1/15, 0, 1/5), ×4, 22 cm⁻¹, 2.8 km/s, 10 ps, 1.5%; branch 3 at q = (0, 1/5, 1/5), ×4, 19 cm⁻¹, 2.8 km/s, 9.7 ps, 1.5%; branch 3 at q = (0, 0, 1/5), ×2, 18 cm⁻¹, 3.0 km/s, 13 ps, 1.4%; branch 2 at q = (0, 0, 1/5), ×2, 10 cm⁻¹, 1.7 km/s, 38 ps, 1.4%; branch 3 at q = (1/15, 1/5, 0), ×4, 17 cm⁻¹, 2.7 km/s, 11 ps, 1.4%; branch 2 at q = (1/15, 0, 1/5), ×4, 14 cm⁻¹, 1.8 km/s, 21 ps, 1.3%. The modes nearest Γ also stand for the longer waves that the mesh misses, so their shares, and those of the lowest frequencies, depend on the mesh. The four-phonon rates are sampled at random, so the lifetime and share of a mode that is scattered mostly that way can be far off.", "It would be 26% higher without four-phonon scattering, the same with one isotope of each element, and the same by relaxation times, which treat every collision as resisting the flow. Tunnelling between modes gives 18% of it, or 0.10 W/(m K), which is left out of the shares of the heat above. Our own correction for the longest sound waves, which phono3py's mesh samples poorly, gives 8% of the conductivity. In grains of 100 nm, whose walls scatter every phonon, it is 0.48 W/(m K), or 89% as much. That includes 0.10 W/(m K) of tunnelling, which was calculated again with the walls' scattering added to the modes' widths. Of the heat in those grains, tunnelling aside, half is carried below 32 cm⁻¹ and nine tenths below 84, and the lowest three branches carry 54%. With tunnelling, the conductivity within such a grain is 0.68 W/(m K) along a, 0.23 along b and 0.53 along c. Tunnelling isn't calculated again for the mean values without four-phonon scattering and with one isotope of each element, but is held at 0.10 W/(m K).", "By the fitted force constants, the lowest optical mode at Γ is 30 cm⁻¹, with 41% of its kinetic energy on Te (32% on Te2), 31% on Ho and 27% on Cs; and the lowest mode of the waves that double the cell, at the zone-boundary point q = (1, 0, 0) ≡ (0, 1, 0), is 17 cm⁻¹, moving the atoms mostly along c, with 52% of its kinetic energy on Te (28% on Te2 and 24% on Te1), 31% on Ho and 15% on Cd. Under 40 cm⁻¹ the fit can be off by tens of cm⁻¹, and can hide a weak instability. A mode can be low because its atoms are heavy, so these shares needn't show which atom is held most loosely.", "At 600 K its phonons are strongly damped. Heat then also shifts their frequencies, which is left out, and can change the value by a third or more. The 4f levels of Ho, which scatter phonons and hold heat in a real crystal, are left out.", "A separate calculation of its harmonic spectrum, by frozen waves, found no imaginary mode at its own wavevectors.", "The remaining notes are on the crystal's structure and ground state.", "The ground state's band edges weren't searched for again with spin–orbit coupling, so its gap with that may be too wide."]}, "run_times": {"this_property": ["Drawing of randomly displaced supercells: 1 s on 4 vCPUs (AMD EPYC).", "Our DFT code, r²SCAN+rVV10 single point, 122 runs: from 13 s (48 atoms, 4 k-points) to 48 s (60 atoms, 2×2×2 k-mesh) on 16 vCPUs, summing to 45 min.", "Our DFT code, r²SCAN DFPT permittivity and Born charges with their ground state (12 atoms, 48 k-points, 256-point k-mesh for the field's response in a reduced basis): 4.9 min on 16 vCPUs (AMD EPYC).", "phono3py and FourPhonon, phonon Boltzmann transport with three-phonon scattering and randomly sampled four-phonon processes, after a fit of force constants to given forces (12 atoms, 750 three-phonon q-points): 5.9 min on 16 vCPUs (AMD EPYC).", "Together these used 15 vCPU-hours."]}}